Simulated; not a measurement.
{"formula": "TiTe2", "space_group": "P6_3mc", "property": "Bader charges", "method": {"name": "r²SCAN+rVV10, with Bader's analysis of the density", "program": "our DFT code", "known_error": "In our tests on over 100 crystals, our DFT code's and VASP's mean charges of an element differed by 0.01 e in the median, and by about 0.3 e at most, in perchlorates, where our DFT code's match a calculation with all the electrons."}, "notes": ["A Bader charge is not an oxidation state: in a salt it's usually smaller, and in an alloy it also counts how the atoms share the space.", "Our own script averages the atoms' charges, and gives any maximum of the density on a bond between two like atoms of a non-metal or metalloid to those atoms.", "Electrons between the atoms, as in an electride, count as an atom's unless the density has a maximum there.", "The values leave out spin–orbit coupling."], "caution": "The crystal's structure or ground state is in some doubt; see the notes after the results.", "values": {"mean_charges_e": {"Ti": 1.48, "Te": -0.74}, "mean_basin_volumes_Å3": {"Ti": 10.9, "Te": 36.3}}, "structure": {"cell": {"a": 3.771, "c": 13.559}, "sites": [["Ti", "2b", "1/3", "2/3", 0], ["Te", "2a", 0, 0, 0.1264], ["Te", "2b", "1/3", "2/3", 0.3745]], "relaxed_in": "r²SCAN+rVV10", "starting_structure": "a calculated one from the Open Quantum Materials Database"}, "ground_state": {"method": "r²SCAN+rVV10", "program": "our DFT code", "energy_above_hull_meV_per_atom": 7, "magnetic_order": "none"}, "notes_on_the_results": {"notes": ["The remaining notes are on the crystal's structure and ground state.", "The crystal lies 7 meV per atom above another structure of this formula, in space group P-3m1."]}, "run_times": {"this_property": ["Our DFT code, r²SCAN+rVV10 single point with Bader charges (6 atoms, 676 k-points): 26 s on 4 vCPUs (AMD EPYC)."]}}